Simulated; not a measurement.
{"formula": "BiS2", "space_group": "C2/m", "property": "point defect", "of": {"defect": "S vacancy", "site": ["S", "4i", 0.4229, 0, 0.4653]}, "method": {"name": "HSE06 supercell at one k-point, with the atoms held where r²SCAN+rVV10 left them after a search in PBEsol, and corrected for its size", "program": "VASP 6.6.1, with our DFT code for the band gap and the permittivities, and pydefect 0.10.1 for the correction", "known_error": "Seven anion vacancies' levels were 0.5 eV from measured ones on average."}, "notes": ["The remaining notes are on the crystal's structure and ground state.", "Without spin–orbit coupling, the gap in r²SCAN+rVV10 of a compound of Pb, Bi or Po can be far wider than the real one, as it is in PbTe and Bi₂Te₃.", "With spin–orbit coupling a gap in r²SCAN+rVV10 is usually too narrow, so it needn't be nearer the real one than the gap without."], "structure": {"cell": {"a": 15.835, "b": 4.021, "c": 11.403, "beta": 127.46}, "sites": [["Bi", "4i", 0.1053, 0, 0.3844], ["Bi", "4i", 0.203, 0, 0.1047], ["S", "4i", 0.1565, 0, 0.8409], ["S", "4i", 0.2866, 0, 0.6509], ["S", "4i", 0.4229, 0, 0.4653], ["S", "4i", 0.4642, 0, 0.052]], "relaxed_in": "r²SCAN+rVV10", "starting_structure": "a calculated one from the Materials Project"}, "values": {"host_band_gap_eV": 1.69, "stable_charges": [0, -2], "transition_levels": [{"charges": "0/-2", "above_valence_band_eV": 1.26, "below_conduction_band_eV": 0.43}]}, "ground_state": {"method": "r²SCAN+rVV10", "program": "our DFT code", "energy_above_hull_meV_per_atom": 11, "magnetic_order": "none"}, "notes_on_the_results": {"notes": ["Charges from +2 to −2 were calculated, in a supercell of 48 atoms whose images lie 10.0 Å apart. There, at one mean-value k-point, away from Γ, VASP relaxed ten defect structures with PBEsol, and then, with r²SCAN+rVV10, the best at each charge that the defect held. A relaxation stops, often at its first step in the second functional, once it is predicted to gain under 4 meV more in the first or 8 meV in the second, and that gain is counted. One that runs out of steps may have up to 50 meV left. The size correction (after Kumagai and Oba) uses a static permittivity of 18 to 112 by axis. Of three sites it is on the one that is lowest at a charge of 0, by 0.13 and 1.08 eV in PBEsol. Its other charges were started only there, and on another site its levels may differ. Of the four sites that S has, only three were calculated.", "VASP then ran HSE06 on three of the defect's structures and on the perfect cell, with the atoms held. Those are the states that were stable in r²SCAN or might become so, and the hybrid hasn't tested any other charge. The valence-band top is the perfect cell's highest level, moved by r²SCAN's step from its k-point to the true top, and the gap of 1.7 eV is HSE06's by our DFT code. These values leave out spin–orbit coupling, which narrows the ground state's gap by 0.40 eV.", "As the Fermi level rises through the gap, the defect's charge goes from 0 to −2. (0/−2) lies 1.26 eV above the valence-band top and 0.43 eV below the conduction-band bottom. It takes more than one electron at once (negative U), and there the charge −1 lies 0.24 eV higher. No positive state was found to be stable in the gap.", "Counting from the valence-band top, the study from r²SCAN+rVV10's energies, in the same gap, has (0/−2) at 1.21 eV.", "At a charge of 0, its nearest S (at first 2.06 Å away) moves about 0.15 Å inwards. At a charge of −2, its nearest S (at first 2.06 Å away) moves about 0.15 Å inwards, and two Bi have formed a bond of 3.13 Å."]}, "run_times": {"this_property": ["Our DFT code, r²SCAN single point, 2 runs (12 atoms): 6 s (40 k-points) and 11 s (135 k-points) on 4 vCPUs.", "Our DFT code, r²SCAN single point with band energies, 3 runs (12 atoms, 40 k-points): from 6 s (bands at 63 k-points) to 8 s (bands at 87 k-points) on 16 vCPUs (AMD EPYC), summing to 21 s.", "Our DFT code, r²SCAN single point with band energies, 2 runs (12 atoms): 9 s (81 k-points, bands at 4 k-points) and 11 s (40 k-points, bands at 26 k-points) on 4 vCPUs (AMD EPYC).", "Our DFT code, HSE06 single point with band energies (12 atoms, 81 k-points, bands at 8 k-points): 4.2 min on 16 vCPUs (AMD EPYC).", "Our DFT code, r²SCAN DFPT Γ-point phonons, permittivity and Born charges with their ground state (12 atoms, 60 k-points, further k-points of its own for the field's response): 75 s on 16 vCPUs (AMD EPYC).", "Our DFT code, r²SCAN DFPT Γ-point phonons with their ground state (12 atoms, 240 k-points): 70 s on 16 vCPUs (AMD EPYC).", "pydefect, finite-size charge corrections, 11 runs: 2 to 3 s each on 4 vCPUs (AMD EPYC), summing to 26 s.", "Its runs, timed or not, include those on the perfect crystal, and the semilocal search for the defect's structures."]}}